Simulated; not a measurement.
{"material": "amorphous Mg₀.₉La₀.₁O₀.₆₄N₀.₂₇ on 4H-SiC", "family": "amorphous insulators on GaN and silicon carbide", "design": {"channel": "4H-SiC", "host": "Mg", "guest": "La", "share": 0.1, "nitrogen": 0.3}, "what": "one periodic stack of amorphous Mg₀.₉La₀.₁O₀.₆₄N₀.₂₇ and 4H-SiC(0001), with two interfaces", "formula": "La7Mg58C120H24N21O49Si120", "method": "Quenched from the melt with the learned potential PET-MAD, and partly relaxed in r²SCAN with the channel's inner planes held. The barriers use this stack's line-up, HSE06 edges for the channel, and dielectric-dependent PBE0 edges for the vibrating glass. The channel is two mirrored halves, whose backs are capped with hydrogen and face each other across a gap.", "check_against_measurements": {"summary": "Barriers for holes were compared with 18 photoemission values from three groups, mostly of simple oxides on GaN. A change of insulator within one group's values was 0.63 eV off, against 1.03 eV for predicting no change, but among the metal oxides alone it was hardly better than predicting no change. Barriers for electrons failed the same check (1.6 eV off, no better than no change), and oxynitrides, the interface's own dipole and the other properties are unchecked.", "properties": {"barrier for holes": {"bar": "missed, with an error in a change of 0.63 eV, where 0.5 was allowed and predicting no change gives 1.03", "least_change_taken_as_resolved": "0.65 eV"}}, "failed": {"barrier for electrons": "an error in a change of 1.63 eV, against a bar of 0.50 and 1.60 for predicting no change"}}, "known_limit": "Against 12 measured cases on GaN and SiC, ten of this method's conduction edges were within about 0.8 eV, as often high as low. MgO's was about 3 eV too low, and that of an oxide of Al and Ti 1.5 eV too high. So a change in the barrier for electrons between insulators was no better than predicting none.", "caveats": ["By our own rule, a cell is partly crystallised if its cations' strongest Bragg peak is over half a perfect crystal's. Glassy ones have 0.15 to 0.4 of it, and some lie between.", "The hybrid's gaps of these glasses can miss those of real films by about 2 eV either way. Silica's is 9.9 eV against a measured 8.9 (Afanas'ev and Stesmans, 2000), and MgO's barriers on GaN are 2.3 eV for holes and 0.1 for electrons, against a measured 1.2 and 2.8 (Supardan and colleagues, 2019)."], "why_null": "On GaN, this method put the conduction edge about 3 eV too low for MgO, and 1.5 eV too high for an oxide of Al and Ti, so it gives no barrier for electrons for insulators like those.", "quench_ps": 13.8, "partly_crystallised": false, "strongest_bragg_peak_of_the_cations": 0.408, "barriers_ev": {"electrons": null, "holes": 0.908}, "r2scan_gap_at_one_k_point_ev": 0.45, "largest_force_left_ev_angstrom": 0.201, "structure_from_learned_potential": {"lattice_angstrom": [[9.228, 5.328, 0.0], [-9.228, 5.328, 0.0], [0.0, 0.0, 47.847]], "sites_fractional": [["Si", 0.9973, 0.5, 0.5759], ["Si", 0.1673, 0.8354, 0.5724], ["Si", 0.9967, 0.002, 0.5731], ["Si", 0.1659, 0.3322, 0.5743], ["Si", 0.3358, 0.6717, 0.5739], ["Si", 0.328, 0.168, 0.5741], ["Si", 0.505, 0.4988, 0.5719], ["Si", 0.6669, 0.8344, 0.573], ["Si", 0.4974, 0.0012, 0.5733], ["Si", 0.6693, 0.3345, 0.5726], ["Si", 0.8355, 0.6682, 0.5712], ["Si", 0.8301, 0.1635, 0.5728], ["C", 0.1651, 0.6663, 0.5601], ["C", 0.3325, 0.0021, 0.5597], ["C", 0.1648, 0.1691, 0.5592], ["C", 0.335, 0.5, 0.5609], ["C", 0.4999, 0.8365, 0.5592], ["C", 0.501, 0.3324, 0.5594], ["C", 0.6671, 0.6665, 0.5587], ["C", 0.8312, 0.0007, 0.5585], ["C", 0.6655, 0.1664, 0.5597], ["C", 0.8344, 0.5, 0.5594], ["C", 0.0015, 0.8356, 0.5591], ["C", 0.9993, 0.3333, 0.561], ["Si", 0.1661, 0.6663, 0.5209], ["Si", 0.3331, 0.0002, 0.5205], ["Si", 0.1662, 0.1675, 0.5204], ["Si", 0.3333, 0.4996, 0.5208], ["Si", 0.4998, 0.8342, 0.5204], ["Si", 0.4999, 0.3329, 0.5203], ["Si", 0.667, 0.6666, 0.5198], ["Si", 0.833, 0.0005, 0.5201], ["Si", 0.6663, 0.1662, 0.5203], ["Si", 0.8339, 0.5003, 0.5203], ["Si", 0.0, 0.8334, 0.5201], ["Si", 0.0002, 0.3334, 0.5211], ["C", 0.1667, 0.5, 0.5071], ["C", 0.3333, 0.8333, 0.5071], ["C", 0.1667, 1.0, 0.5071], ["C", 0.3333, 0.3333, 0.5071], ["C", 0.5, 0.6667, 0.5071], ["C", 0.5, 0.1667, 0.5071], ["C", 0.6667, 0.5, 0.5071], ["C", 0.8333, 0.8333, 0.5071], ["C", 0.6667, 1.0, 0.5071], ["C", 0.8333, 0.3333, 0.5071], ["C", 0.0, 0.6667, 0.5071], ["C", 0.0, 0.1667, 0.5071], ["Si", 0.1667, 0.5, 0.4675], ["Si", 0.3333, 0.8333, 0.4675], ["Si", 0.1667, 1.0, 0.4675], ["Si", 0.3333, 0.3333, 0.4675], ["Si", 0.5, 0.6667, 0.4675], ["Si", 0.5, 0.1667, 0.4675], ["Si", 0.6667, 0.5, 0.4675], ["Si", 0.8333, 0.8333, 0.4675], ["Si", 0.6667, 1.0, 0.4675], ["Si", 0.8333, 0.3333, 0.4675], ["Si", 0.0, 0.6667, 0.4675], ["Si", 0.0, 0.1667, 0.4675], ["C", 0.1667, 0.6667, 0.4543], ["C", 0.3333, 0.0, 0.4543], ["C", 0.1667, 0.1667, 0.4543], ["C", 0.3333, 0.5, 0.4543], ["C", 0.5, 0.8333, 0.4543], ["C", 0.5, 0.3333, 0.4543], ["C", 0.6667, 0.6667, 0.4543], ["C", 0.8333, 0.0, 0.4543], ["C", 0.6667, 0.1667, 0.4543], ["C", 0.8333, 0.5, 0.4543], ["C", 0.0, 0.8333, 0.4543], ["C", 0.0, 0.3333, 0.4543], ["Si", 0.1667, 0.6667, 0.4149], ["Si", 0.3333, 0.0, 0.4149], ["Si", 0.1667, 0.1667, 0.4149], ["Si", 0.3333, 0.5, 0.4149], ["Si", 0.5, 0.8333, 0.4149], ["Si", 0.5, 0.3333, 0.4149], ["Si", 0.6667, 0.6667, 0.4149], ["Si", 0.8333, 0.0, 0.4149], ["Si", 0.6667, 0.1667, 0.4149], ["Si", 0.8333, 0.5, 0.4149], ["Si", 0.0, 0.8333, 0.4149], ["Si", 0.0, 0.3333, 0.4149], ["C", 1.0, 0.5, 0.4018], ["C", 0.1667, 0.8333, 0.4018], ["C", 0.0, 0.0, 0.4018], ["C", 0.1667, 0.3333, 0.4018], ["C", 0.3333, 0.6667, 0.4018], ["C", 0.3333, 0.1667, 0.4018], ["C", 0.5, 0.5, 0.4018], ["C", 0.6667, 0.8333, 0.4018], ["C", 0.5, 1.0, 0.4018], ["C", 0.6667, 0.3333, 0.4018], ["C", 0.8333, 0.6667, 0.4018], ["C", 0.8333, 0.1667, 0.4018], ["Si", 1.0, 0.5, 0.3623], ["Si", 0.1667, 0.8333, 0.3623], ["Si", 0.0, 0.0, 0.3623], ["Si", 0.1667, 0.3333, 0.3623], ["Si", 0.3333, 0.6667, 0.3623], ["Si", 0.3333, 0.1667, 0.3623], ["Si", 0.5, 0.5, 0.3623], ["Si", 0.6667, 0.8333, 0.3623], ["Si", 0.5, 1.0, 0.3623], ["Si", 0.6667, 0.3333, 0.3623], ["Si", 0.8333, 0.6667, 0.3623], ["Si", 0.8333, 0.1667, 0.3623], ["C", 0.1667, 0.6667, 0.3491], ["C", 0.3333, 0.0, 0.3491], ["C", 0.1667, 0.1667, 0.3491], ["C", 0.3333, 0.5, 0.3491], ["C", 0.5, 0.8333, 0.3491], ["C", 0.5, 0.3333, 0.3491], ["C", 0.6667, 0.6667, 0.3491], ["C", 0.8333, 0.0, 0.3491], ["C", 0.6667, 0.1667, 0.3491], ["C", 0.8333, 0.5, 0.3491], ["C", 0.0, 0.8333, 0.3491], ["C", 0.0, 0.3333, 0.3491], ["H", 0.1667, 0.6667, 0.3267], ["H", 0.3333, 0.0, 0.3267], ["H", 0.1667, 0.1667, 0.3267], ["H", 0.3333, 0.5, 0.3267], ["H", 0.5, 0.8333, 0.3267], ["H", 0.5, 0.3333, 0.3267], ["H", 0.6667, 0.6667, 0.3267], ["H", 0.8333, 0.0, 0.3267], ["H", 0.6667, 0.1667, 0.3267], ["H", 0.8333, 0.5, 0.3267], ["H", 0.0, 0.8333, 0.3267], ["H", 0.0, 0.3333, 0.3267], ["Si", 0.001, 0.507, 0.9998], ["Si", 0.1696, 0.8361, 0.9998], ["Si", 0.003, 0.0096, 0.9995], ["Si", 0.1706, 0.3353, 0.9999], ["Si", 0.3373, 0.6645, 0.9973], ["Si", 0.3355, 0.1686, 0.9987], ["Si", 0.504, 0.4999, 0.0022], ["Si", 0.6696, 0.8332, 0.997], ["Si", 0.5004, 0.9971, 0.9971], ["Si", 0.6655, 0.3345, 0.999], ["Si", 0.8338, 0.6699, 0.0014], ["Si", 0.8328, 0.1713, 1.0], ["C", 0.1694, 0.669, 0.0125], ["C", 0.3351, 0.0005, 0.0127], ["C", 0.1686, 0.1696, 0.0135], ["C", 0.3346, 0.4999, 0.0136], ["C", 0.5024, 0.8322, 0.012], ["C", 0.5017, 0.3326, 0.0141], ["C", 0.6699, 0.6704, 0.0138], ["C", 0.834, 0.0032, 0.0124], ["C", 0.6657, 0.1675, 0.0127], ["C", 0.8334, 0.5018, 0.0131], ["C", 0.0029, 0.8395, 0.0124], ["C", 0.0024, 0.3382, 0.0123], ["Si", 0.1681, 0.6674, 0.0521], ["Si", 0.3341, 1.0, 0.0519], ["Si", 0.1672, 0.1673, 0.0525], ["Si", 0.3333, 0.5002, 0.0525], ["Si", 0.5005, 0.8332, 0.0514], ["Si", 0.5001, 0.3324, 0.0527], ["Si", 0.6674, 0.6679, 0.0528], ["Si", 0.8328, 0.0003, 0.052], ["Si", 0.6657, 0.1662, 0.052], ["Si", 0.833, 0.5002, 0.0526], ["Si", 0.0004, 0.8344, 0.0524], ["Si", 0.0006, 0.3343, 0.0522], ["C", 0.1667, 0.5, 0.0657], ["C", 0.3333, 0.8333, 0.0657], ["C", 0.1667, 1.0, 0.0657], ["C", 0.3333, 0.3333, 0.0657], ["C", 0.5, 0.6667, 0.0657], ["C", 0.5, 0.1667, 0.0657], ["C", 0.6667, 0.5, 0.0657], ["C", 0.8333, 0.8333, 0.0657], ["C", 0.6667, 1.0, 0.0657], ["C", 0.8333, 0.3333, 0.0657], ["C", 0.0, 0.6667, 0.0657], ["C", 0.0, 0.1667, 0.0657], ["Si", 0.1667, 0.5, 0.1052], ["Si", 0.3333, 0.8333, 0.1052], ["Si", 0.1667, 1.0, 0.1052], ["Si", 0.3333, 0.3333, 0.1052], ["Si", 0.5, 0.6667, 0.1052], ["Si", 0.5, 0.1667, 0.1052], ["Si", 0.6667, 0.5, 0.1052], ["Si", 0.8333, 0.8333, 0.1052], ["Si", 0.6667, 1.0, 0.1052], ["Si", 0.8333, 0.3333, 0.1052], ["Si", 0.0, 0.6667, 0.1052], ["Si", 0.0, 0.1667, 0.1052], ["C", 0.1667, 0.6667, 0.1184], ["C", 0.3333, 0.0, 0.1184], ["C", 0.1667, 0.1667, 0.1184], ["C", 0.3333, 0.5, 0.1184], ["C", 0.5, 0.8333, 0.1184], ["C", 0.5, 0.3333, 0.1184], ["C", 0.6667, 0.6667, 0.1184], ["C", 0.8333, 0.0, 0.1184], ["C", 0.6667, 0.1667, 0.1184], ["C", 0.8333, 0.5, 0.1184], ["C", 0.0, 0.8333, 0.1184], ["C", 0.0, 0.3333, 0.1184], ["Si", 0.1667, 0.6667, 0.1579], ["Si", 0.3333, 0.0, 0.1579], ["Si", 0.1667, 0.1667, 0.1579], ["Si", 0.3333, 0.5, 0.1579], ["Si", 0.5, 0.8333, 0.1579], ["Si", 0.5, 0.3333, 0.1579], ["Si", 0.6667, 0.6667, 0.1579], ["Si", 0.8333, 0.0, 0.1579], ["Si", 0.6667, 0.1667, 0.1579], ["Si", 0.8333, 0.5, 0.1579], ["Si", 0.0, 0.8333, 0.1579], ["Si", 0.0, 0.3333, 0.1579], ["C", 1.0, 0.5, 0.1709], ["C", 0.1667, 0.8333, 0.1709], ["C", 0.0, 0.0, 0.1709], ["C", 0.1667, 0.3333, 0.1709], ["C", 0.3333, 0.6667, 0.1709], ["C", 0.3333, 0.1667, 0.1709], ["C", 0.5, 0.5, 0.1709], ["C", 0.6667, 0.8333, 0.1709], ["C", 0.5, 1.0, 0.1709], ["C", 0.6667, 0.3333, 0.1709], ["C", 0.8333, 0.6667, 0.1709], ["C", 0.8333, 0.1667, 0.1709], ["Si", 1.0, 0.5, 0.2105], ["Si", 0.1667, 0.8333, 0.2105], ["Si", 0.0, 0.0, 0.2105], ["Si", 0.1667, 0.3333, 0.2105], ["Si", 0.3333, 0.6667, 0.2105], ["Si", 0.3333, 0.1667, 0.2105], ["Si", 0.5, 0.5, 0.2105], ["Si", 0.6667, 0.8333, 0.2105], ["Si", 0.5, 1.0, 0.2105], ["Si", 0.6667, 0.3333, 0.2105], ["Si", 0.8333, 0.6667, 0.2105], ["Si", 0.8333, 0.1667, 0.2105], ["C", 0.1667, 0.6667, 0.2237], ["C", 0.3333, 0.0, 0.2237], ["C", 0.1667, 0.1667, 0.2237], ["C", 0.3333, 0.5, 0.2237], ["C", 0.5, 0.8333, 0.2237], ["C", 0.5, 0.3333, 0.2237], ["C", 0.6667, 0.6667, 0.2237], ["C", 0.8333, 0.0, 0.2237], ["C", 0.6667, 0.1667, 0.2237], ["C", 0.8333, 0.5, 0.2237], ["C", 0.0, 0.8333, 0.2237], ["C", 0.0, 0.3333, 0.2237], ["H", 0.1667, 0.6667, 0.246], ["H", 0.3333, 0.0, 0.246], ["H", 0.1667, 0.1667, 0.246], ["H", 0.3333, 0.5, 0.246], ["H", 0.5, 0.8333, 0.246], ["H", 0.5, 0.3333, 0.246], ["H", 0.6667, 0.6667, 0.246], ["H", 0.8333, 0.0, 0.246], ["H", 0.6667, 0.1667, 0.246], ["H", 0.8333, 0.5, 0.246], ["H", 0.0, 0.8333, 0.246], ["H", 0.0, 0.3333, 0.246], ["O", 0.8458, 0.039, 0.9143], ["Mg", 0.9809, 0.6827, 0.9441], ["Mg", 0.5053, 0.3163, 0.6241], ["N", 0.6788, 0.8286, 0.9614], ["N", 0.8256, 0.745, 0.6569], ["O", 0.0107, 0.0267, 0.965], ["O", 0.6698, 0.3365, 0.965], ["O", 0.3154, 0.7481, 0.8063], ["Mg", 0.65, 0.8599, 0.8549], ["O", 0.4709, 0.5165, 0.8088], ["Mg", 0.9715, 0.9959, 0.8872], ["Mg", 0.1464, 0.1464, 0.6309], ["Mg", 0.7207, 0.1662, 0.7543], ["N", 0.9093, 0.1365, 0.7377], ["Mg", 0.1518, 0.5818, 0.7847], ["O", 0.6618, 0.2242, 0.9137], ["O", 0.2664, 0.4323, 0.7013], ["Mg", 0.5316, 0.8342, 0.7307], ["O", 0.1612, 0.8318, 0.9649], ["Mg", 0.3992, 0.8207, 0.8808], ["Mg", 0.1785, 0.7714, 0.8322], ["O", 0.4951, 0.0049, 0.6082], ["N", 0.149, 0.1479, 0.8625], ["Mg", 0.7636, 0.6396, 0.7101], ["O", 0.8658, 0.3456, 0.7759], ["Mg", 0.9037, 0.3957, 0.818], ["N", 0.3327, 0.6505, 0.962], ["Mg", 0.3456, 0.5926, 0.8276], ["Mg", 0.2299, 0.05, 0.8365], ["Mg", 0.3351, 0.2591, 0.8874], ["O", 0.4602, 0.6153, 0.6587], ["Mg", 0.8585, 0.886, 0.94], ["Mg", 0.6992, 0.6746, 0.6214], ["O", 0.8886, 0.2898, 0.8557], ["O", 0.1264, 0.4838, 0.8256], ["La", 0.5901, 0.3891, 0.8239], ["Mg", 0.8717, 0.4861, 0.7455], ["Mg", 0.4998, 0.1625, 0.9452], ["O", 0.4855, 0.6685, 0.7594], ["O", 0.6333, 0.9179, 0.8167], ["Mg", 0.2894, 0.6148, 0.6795], ["Mg", 0.5072, 0.1235, 0.8852], ["O", 0.8204, 0.1607, 0.6076], ["N", 0.6688, 0.8281, 0.6073], ["O", 0.1892, 0.4346, 0.7646], ["Mg", 0.9514, 0.7286, 0.7837], ["O", 0.4408, 0.1279, 0.8145], ["N", 0.832, 0.5519, 0.8143], ["Mg", 0.8266, 0.9962, 0.6286], ["O", 0.7028, 0.8141, 0.7118], ["Mg", 0.1857, 0.8876, 0.8921], ["N", 0.0033, 0.3578, 0.9166], ["Mg", 0.68, 0.0069, 0.9462], ["N", 0.3223, 0.1758, 0.6086], ["Mg", 0.1742, 0.0077, 0.9441], ["Mg", 0.5087, 0.0002, 0.8323], ["Mg", 0.5154, 0.8447, 0.6259], ["O", 0.1682, 0.3387, 0.6102], ["Mg", 0.0113, 0.8528, 0.6265], ["Mg", 0.0515, 0.2499, 0.8412], ["O", 0.7211, 0.5519, 0.7498], ["O", 0.3249, 0.9308, 0.8569], ["O", 0.6732, 0.3333, 0.6066], ["Mg", 0.6558, 0.7856, 0.6718], ["O", 0.0624, 0.6651, 0.7595], ["Mg", 0.5092, 0.6452, 0.9464], ["O", 0.5118, 0.5014, 0.9689], ["Mg", 0.9965, 0.2675, 0.772], ["N", 0.9899, 0.0022, 0.6072], ["O", 0.5193, 0.4978, 0.6074], ["N", 0.3365, 0.7355, 0.7129], ["N", 0.7652, 0.7636, 0.8662], ["O", 0.9844, 0.1321, 0.6607], ["Mg", 0.6439, 0.6449, 0.7746], ["O", 0.0374, 0.7275, 0.8645], ["Mg", 0.1509, 0.4918, 0.9459], ["O", 0.8351, 0.1807, 0.9655], ["O", 0.3389, 0.0822, 0.9089], ["Mg", 0.3057, 0.5642, 0.7347], ["Mg", 0.825, 0.9765, 0.8013], ["Mg", 0.8806, 0.7037, 0.892], ["La", 0.8909, 0.5413, 0.6567], ["Mg", 0.1711, 0.6712, 0.6232], ["O", 0.1562, 0.9819, 0.6547], ["N", 0.4998, 0.9928, 0.9617], ["O", 0.1703, 0.3336, 0.9648], ["O", 0.6894, 0.269, 0.723], ["Mg", 0.3588, 0.518, 0.6228], ["N", 0.3353, 0.1728, 0.964], ["Mg", 0.325, 0.8182, 0.9463], ["Mg", 0.8324, 0.3556, 0.9409], ["O", 0.1054, 0.8805, 0.8105], ["N", 0.466, 0.4591, 0.9112], ["N", 0.5268, 0.9846, 0.759], ["N", 0.371, 0.2571, 0.7551], ["O", 0.9949, 0.5167, 0.9651], ["Mg", 0.4474, 0.4789, 0.6863], ["Mg", 0.9926, 0.9386, 0.6781], ["Mg", 0.551, 0.6049, 0.8807], ["O", 0.4443, 0.6876, 0.8622], ["O", 0.1683, 0.8387, 0.6072], ["O", 0.2458, 0.7475, 0.908], ["La", 0.3425, 0.0254, 0.7722], ["La", 0.0404, 0.5086, 0.8819], ["Mg", 0.5685, 0.3604, 0.7363], ["O", 0.9114, 0.5768, 0.7054], ["O", 0.5049, 0.1844, 0.6535], ["La", 0.1441, 0.7728, 0.7115], ["O", 0.978, 0.1658, 0.8056], ["O", 0.6578, 0.9622, 0.6571], ["O", 0.8506, 0.5363, 0.9135], ["La", 0.1651, 0.198, 0.7245], ["O", 0.5945, 0.0019, 0.872], ["O", 0.5952, 0.4431, 0.6958], ["Mg", 0.6376, 0.4067, 0.9073], ["Mg", 0.36, 0.3527, 0.9477], ["Mg", 0.3502, 0.4096, 0.7773], ["O", 0.8267, 0.8277, 0.778], ["Mg", 0.3299, 0.0256, 0.6327], ["Mg", 0.8692, 0.9238, 0.7398], ["Mg", 0.4969, 0.825, 0.7855], ["O", 0.5364, 0.3115, 0.8693], ["Mg", 0.6588, 0.1677, 0.631], ["Mg", 0.9827, 0.3196, 0.6276], ["N", 0.0099, 0.8669, 0.9169], ["La", 0.8157, 0.1315, 0.6926], ["Mg", 0.8015, 0.1768, 0.8915], ["Mg", 0.9933, 0.1941, 0.9417], ["Mg", 0.6215, 0.2785, 0.6855], ["N", 0.9901, 0.4986, 0.6112], ["Mg", 0.8968, 0.7326, 0.838], ["N", 0.3418, 0.6788, 0.6087], ["O", 0.1409, 0.6513, 0.6633], ["O", 0.8028, 0.2942, 0.6614], ["N", 0.05, 0.9464, 0.7191]]}, "structure_after_r2scan": {"lattice_angstrom": [[9.228, 5.328, 0.0], [-9.228, 5.328, 0.0], [0.0, 0.0, 47.847]], "sites_fractional": [["Si", 0.9984, 0.5013, 0.5757], ["Si", 0.1696, 0.8338, 0.5725], ["Si", 0.9958, 0.0012, 0.5734], ["Si", 0.164, 0.3306, 0.5743], ["Si", 0.3359, 0.6706, 0.5742], ["Si", 0.3267, 0.1672, 0.5744], ["Si", 0.5021, 0.4953, 0.5717], ["Si", 0.6666, 0.8361, 0.5731], ["Si", 0.4972, 0.0003, 0.5733], ["Si", 0.6667, 0.3321, 0.5725], ["Si", 0.8353, 0.6668, 0.5642], ["Si", 0.8297, 0.1628, 0.5729], ["C", 0.1658, 0.6656, 0.5601], ["C", 0.3322, 0.0017, 0.5601], ["C", 0.1634, 0.1675, 0.5595], ["C", 0.3341, 0.4988, 0.5612], ["C", 0.4997, 0.8356, 0.5594], ["C", 0.4998, 0.3307, 0.5594], ["C", 0.6663, 0.6659, 0.5592], ["C", 0.8312, 0.0002, 0.5588], ["C", 0.6654, 0.1658, 0.5599], ["C", 0.8331, 0.4983, 0.5594], ["C", 0.0023, 0.8348, 0.5593], ["C", 0.9984, 0.3333, 0.5613], ["Si", 0.1669, 0.6663, 0.5208], ["Si", 0.3335, 0.0002, 0.5206], ["Si", 0.1658, 0.1674, 0.5205], ["Si", 0.3326, 0.4988, 0.5209], ["Si", 0.4998, 0.8345, 0.5204], ["Si", 0.4991, 0.3319, 0.5202], ["Si", 0.6661, 0.6665, 0.5191], ["Si", 0.8329, 0.001, 0.5201], ["Si", 0.6658, 0.1656, 0.5204], ["Si", 0.8336, 0.499, 0.5193], ["Si", 0.0012, 0.8342, 0.5193], ["Si", 0.0003, 0.3332, 0.521], ["C", 0.1667, 0.5, 0.5071], ["C", 0.3333, 0.8333, 0.5071], ["C", 0.1667, 1.0, 0.5071], ["C", 0.3333, 0.3333, 0.5071], ["C", 0.5, 0.6667, 0.5071], ["C", 0.5, 0.1667, 0.5071], ["C", 0.6667, 0.5, 0.5071], ["C", 0.8333, 0.8333, 0.5071], ["C", 0.6667, 1.0, 0.5071], ["C", 0.8333, 0.3333, 0.5071], ["C", 0.0, 0.6667, 0.5071], ["C", 0.0, 0.1667, 0.5071], ["Si", 0.1667, 0.5, 0.4675], ["Si", 0.3333, 0.8333, 0.4675], ["Si", 0.1667, 1.0, 0.4675], ["Si", 0.3333, 0.3333, 0.4675], ["Si", 0.5, 0.6667, 0.4675], ["Si", 0.5, 0.1667, 0.4675], ["Si", 0.6667, 0.5, 0.4675], ["Si", 0.8333, 0.8333, 0.4675], ["Si", 0.6667, 1.0, 0.4675], ["Si", 0.8333, 0.3333, 0.4675], ["Si", 0.0, 0.6667, 0.4675], ["Si", 0.0, 0.1667, 0.4675], ["C", 0.1667, 0.6667, 0.4543], ["C", 0.3333, 0.0, 0.4543], ["C", 0.1667, 0.1667, 0.4543], ["C", 0.3333, 0.5, 0.4543], ["C", 0.5, 0.8333, 0.4543], ["C", 0.5, 0.3333, 0.4543], ["C", 0.6667, 0.6667, 0.4543], ["C", 0.8333, 0.0, 0.4543], ["C", 0.6667, 0.1667, 0.4543], ["C", 0.8333, 0.5, 0.4543], ["C", 0.0, 0.8333, 0.4543], ["C", 0.0, 0.3333, 0.4543], ["Si", 0.1667, 0.6667, 0.4149], ["Si", 0.3333, 0.0, 0.4149], ["Si", 0.1667, 0.1667, 0.4149], ["Si", 0.3333, 0.5, 0.4149], ["Si", 0.5, 0.8333, 0.4149], ["Si", 0.5, 0.3333, 0.4149], ["Si", 0.6667, 0.6667, 0.4149], ["Si", 0.8333, 0.0, 0.4149], ["Si", 0.6667, 0.1667, 0.4149], ["Si", 0.8333, 0.5, 0.4149], ["Si", 0.0, 0.8333, 0.4149], ["Si", 0.0, 0.3333, 0.4149], ["C", 1.0, 0.5, 0.4018], ["C", 0.1667, 0.8333, 0.4018], ["C", 0.0, 0.0, 0.4018], ["C", 0.1667, 0.3333, 0.4018], ["C", 0.3333, 0.6667, 0.4018], ["C", 0.3333, 0.1667, 0.4018], ["C", 0.5, 0.5, 0.4018], ["C", 0.6667, 0.8333, 0.4018], ["C", 0.5, 1.0, 0.4018], ["C", 0.6667, 0.3333, 0.4018], ["C", 0.8333, 0.6667, 0.4018], ["C", 0.8333, 0.1667, 0.4018], ["Si", 1.0, 0.5, 0.3623], ["Si", 0.1667, 0.8333, 0.3623], ["Si", 0.0, 0.0, 0.3623], ["Si", 0.1667, 0.3333, 0.3623], ["Si", 0.3333, 0.6667, 0.3623], ["Si", 0.3333, 0.1667, 0.3623], ["Si", 0.5, 0.5, 0.3623], ["Si", 0.6667, 0.8333, 0.3623], ["Si", 0.5, 1.0, 0.3623], ["Si", 0.6667, 0.3333, 0.3623], ["Si", 0.8333, 0.6667, 0.3623], ["Si", 0.8333, 0.1667, 0.3623], ["C", 0.1667, 0.6667, 0.3491], ["C", 0.3333, 0.0, 0.3491], ["C", 0.1667, 0.1667, 0.3491], ["C", 0.3333, 0.5, 0.3491], ["C", 0.5, 0.8333, 0.3491], ["C", 0.5, 0.3333, 0.3491], ["C", 0.6667, 0.6667, 0.3491], ["C", 0.8333, 0.0, 0.3491], ["C", 0.6667, 0.1667, 0.3491], ["C", 0.8333, 0.5, 0.3491], ["C", 0.0, 0.8333, 0.3491], ["C", 0.0, 0.3333, 0.3491], ["H", 0.1667, 0.6667, 0.3267], ["H", 0.3333, 0.0, 0.3267], ["H", 0.1667, 0.1667, 0.3267], ["H", 0.3333, 0.5, 0.3267], ["H", 0.5, 0.8333, 0.3267], ["H", 0.5, 0.3333, 0.3267], ["H", 0.6667, 0.6667, 0.3267], ["H", 0.8333, 0.0, 0.3267], ["H", 0.6667, 0.1667, 0.3267], ["H", 0.8333, 0.5, 0.3267], ["H", 0.0, 0.8333, 0.3267], ["H", 0.0, 0.3333, 0.3267], ["Si", 0.0021, 0.5053, 0.9997], ["Si", 0.17, 0.8335, 1.0], ["Si", 0.0021, 0.009, 0.9995], ["Si", 0.1695, 0.3334, 0.0], ["Si", 0.3366, 0.6625, 0.9979], ["Si", 0.334, 0.1664, 0.9986], ["Si", 0.5013, 0.496, 0.0021], ["Si", 0.6695, 0.8334, 0.9977], ["Si", 0.5001, 0.9952, 0.9975], ["Si", 0.6628, 0.3306, 0.9992], ["Si", 0.8316, 0.6669, 0.0077], ["Si", 0.8324, 0.1699, 0.0001], ["C", 0.1689, 0.6673, 0.0127], ["C", 0.334, 0.9989, 0.0126], ["C", 0.1677, 0.1677, 0.0134], ["C", 0.3341, 0.498, 0.0136], ["C", 0.5019, 0.8307, 0.0123], ["C", 0.5007, 0.3307, 0.014], ["C", 0.6666, 0.6676, 0.0141], ["C", 0.8339, 0.0022, 0.0125], ["C", 0.6655, 0.1661, 0.0128], ["C", 0.8328, 0.4994, 0.0128], ["C", 0.001, 0.8366, 0.0118], ["C", 0.0017, 0.3369, 0.0123], ["Si", 0.1685, 0.667, 0.0521], ["Si", 0.3343, 0.9997, 0.0519], ["Si", 0.167, 0.1674, 0.0524], ["Si", 0.3328, 0.4993, 0.0525], ["Si", 0.5004, 0.8331, 0.0516], ["Si", 0.4993, 0.3314, 0.0526], ["Si", 0.6658, 0.6671, 0.0536], ["Si", 0.8328, 0.0007, 0.0521], ["Si", 0.6653, 0.1655, 0.052], ["Si", 0.8327, 0.4989, 0.0533], ["Si", 0.0007, 0.8347, 0.0531], ["Si", 0.0008, 0.3341, 0.0522], ["C", 0.1667, 0.5, 0.0657], ["C", 0.3333, 0.8333, 0.0657], ["C", 0.1667, 1.0, 0.0657], ["C", 0.3333, 0.3333, 0.0657], ["C", 0.5, 0.6667, 0.0657], ["C", 0.5, 0.1667, 0.0657], ["C", 0.6667, 0.5, 0.0657], ["C", 0.8333, 0.8333, 0.0657], ["C", 0.6667, 1.0, 0.0657], ["C", 0.8333, 0.3333, 0.0657], ["C", 0.0, 0.6667, 0.0657], ["C", 0.0, 0.1667, 0.0657], ["Si", 0.1667, 0.5, 0.1052], ["Si", 0.3333, 0.8333, 0.1052], ["Si", 0.1667, 1.0, 0.1052], ["Si", 0.3333, 0.3333, 0.1052], ["Si", 0.5, 0.6667, 0.1052], ["Si", 0.5, 0.1667, 0.1052], ["Si", 0.6667, 0.5, 0.1052], ["Si", 0.8333, 0.8333, 0.1052], ["Si", 0.6667, 1.0, 0.1052], ["Si", 0.8333, 0.3333, 0.1052], ["Si", 0.0, 0.6667, 0.1052], ["Si", 0.0, 0.1667, 0.1052], ["C", 0.1667, 0.6667, 0.1184], ["C", 0.3333, 0.0, 0.1184], ["C", 0.1667, 0.1667, 0.1184], ["C", 0.3333, 0.5, 0.1184], ["C", 0.5, 0.8333, 0.1184], ["C", 0.5, 0.3333, 0.1184], ["C", 0.6667, 0.6667, 0.1184], ["C", 0.8333, 0.0, 0.1184], ["C", 0.6667, 0.1667, 0.1184], ["C", 0.8333, 0.5, 0.1184], ["C", 0.0, 0.8333, 0.1184], ["C", 0.0, 0.3333, 0.1184], ["Si", 0.1667, 0.6667, 0.1579], ["Si", 0.3333, 0.0, 0.1579], ["Si", 0.1667, 0.1667, 0.1579], ["Si", 0.3333, 0.5, 0.1579], ["Si", 0.5, 0.8333, 0.1579], ["Si", 0.5, 0.3333, 0.1579], ["Si", 0.6667, 0.6667, 0.1579], ["Si", 0.8333, 0.0, 0.1579], ["Si", 0.6667, 0.1667, 0.1579], ["Si", 0.8333, 0.5, 0.1579], ["Si", 0.0, 0.8333, 0.1579], ["Si", 0.0, 0.3333, 0.1579], ["C", 1.0, 0.5, 0.1709], ["C", 0.1667, 0.8333, 0.1709], ["C", 0.0, 0.0, 0.1709], ["C", 0.1667, 0.3333, 0.1709], ["C", 0.3333, 0.6667, 0.1709], ["C", 0.3333, 0.1667, 0.1709], ["C", 0.5, 0.5, 0.1709], ["C", 0.6667, 0.8333, 0.1709], ["C", 0.5, 1.0, 0.1709], ["C", 0.6667, 0.3333, 0.1709], ["C", 0.8333, 0.6667, 0.1709], ["C", 0.8333, 0.1667, 0.1709], ["Si", 1.0, 0.5, 0.2105], ["Si", 0.1667, 0.8333, 0.2105], ["Si", 0.0, 0.0, 0.2105], ["Si", 0.1667, 0.3333, 0.2105], ["Si", 0.3333, 0.6667, 0.2105], ["Si", 0.3333, 0.1667, 0.2105], ["Si", 0.5, 0.5, 0.2105], ["Si", 0.6667, 0.8333, 0.2105], ["Si", 0.5, 1.0, 0.2105], ["Si", 0.6667, 0.3333, 0.2105], ["Si", 0.8333, 0.6667, 0.2105], ["Si", 0.8333, 0.1667, 0.2105], ["C", 0.1667, 0.6667, 0.2237], ["C", 0.3333, 0.0, 0.2237], ["C", 0.1667, 0.1667, 0.2237], ["C", 0.3333, 0.5, 0.2237], ["C", 0.5, 0.8333, 0.2237], ["C", 0.5, 0.3333, 0.2237], ["C", 0.6667, 0.6667, 0.2237], ["C", 0.8333, 0.0, 0.2237], ["C", 0.6667, 0.1667, 0.2237], ["C", 0.8333, 0.5, 0.2237], ["C", 0.0, 0.8333, 0.2237], ["C", 0.0, 0.3333, 0.2237], ["H", 0.1667, 0.6667, 0.246], ["H", 0.3333, 0.0, 0.246], ["H", 0.1667, 0.1667, 0.246], ["H", 0.3333, 0.5, 0.246], ["H", 0.5, 0.8333, 0.246], ["H", 0.5, 0.3333, 0.246], ["H", 0.6667, 0.6667, 0.246], ["H", 0.8333, 0.0, 0.246], ["H", 0.6667, 0.1667, 0.246], ["H", 0.8333, 0.5, 0.246], ["H", 0.0, 0.8333, 0.246], ["H", 0.0, 0.3333, 0.246], ["O", 0.8432, 0.0309, 0.915], ["Mg", 0.0077, 0.6779, 0.9394], ["Mg", 0.506, 0.3161, 0.6242], ["N", 0.6812, 0.8263, 0.9622], ["N", 0.8263, 0.733, 0.6546], ["O", 0.0098, 0.0225, 0.965], ["O", 0.6687, 0.3327, 0.9652], ["O", 0.3441, 0.7699, 0.8071], ["Mg", 0.6507, 0.8563, 0.8536], ["O", 0.3866, 0.4462, 0.8181], ["Mg", 0.9509, 0.968, 0.8875], ["Mg", 0.1437, 0.1409, 0.631], ["Mg", 0.7128, 0.1515, 0.7545], ["N", 0.8942, 0.1139, 0.7419], ["Mg", 0.1771, 0.6025, 0.7824], ["O", 0.6612, 0.2122, 0.9138], ["O", 0.2662, 0.4068, 0.7031], ["Mg", 0.5288, 0.8193, 0.7312], ["O", 0.1603, 0.8276, 0.9652], ["Mg", 0.3875, 0.8062, 0.8824], ["Mg", 0.1608, 0.7418, 0.8327], ["O", 0.4964, 0.0049, 0.6084], ["N", 0.1355, 0.1094, 0.8644], ["Mg", 0.7523, 0.6198, 0.7113], ["O", 0.8499, 0.3308, 0.7772], ["Mg", 0.8941, 0.4188, 0.8153], ["N", 0.3312, 0.6475, 0.9625], ["Mg", 0.3298, 0.5892, 0.828], ["Mg", 0.219, 0.0203, 0.8369], ["Mg", 0.3279, 0.2359, 0.8877], ["O", 0.452, 0.5912, 0.6594], ["Mg", 0.8581, 0.8811, 0.9405], ["Mg", 0.69, 0.6711, 0.6214], ["O", 0.9056, 0.2735, 0.8546], ["O", 0.1118, 0.5355, 0.8234], ["La", 0.5498, 0.3594, 0.8236], ["Mg", 0.8619, 0.4709, 0.7455], ["Mg", 0.4989, 0.1578, 0.9456], ["O", 0.5072, 0.6725, 0.7621], ["O", 0.6668, 0.9293, 0.8154], ["Mg", 0.2813, 0.5869, 0.6824], ["Mg", 0.5051, 0.1073, 0.8857], ["O", 0.821, 0.1585, 0.6079], ["N", 0.6671, 0.8269, 0.6076], ["O", 0.1896, 0.4334, 0.7672], ["Mg", 0.9464, 0.719, 0.7841], ["O", 0.4184, 0.0989, 0.8157], ["N", 0.7875, 0.5454, 0.812], ["Mg", 0.8263, 0.992, 0.6289], ["O", 0.7021, 0.7945, 0.7111], ["Mg", 0.1727, 0.8751, 0.8914], ["N", 0.002, 0.3509, 0.9167], ["Mg", 0.6806, 0.0046, 0.946], ["N", 0.3218, 0.1757, 0.6091], ["Mg", 0.1732, 0.0012, 0.9439], ["Mg", 0.4812, 0.9648, 0.8317], ["Mg", 0.5145, 0.8445, 0.6261], ["O", 0.1628, 0.3349, 0.6104], ["Mg", 0.0159, 0.8499, 0.6271], ["Mg", 0.0478, 0.2115, 0.8422], ["O", 0.7132, 0.5328, 0.7492], ["O", 0.3048, 0.9013, 0.858], ["O", 0.6737, 0.3346, 0.6066], ["Mg", 0.6472, 0.7661, 0.672], ["O", 0.0567, 0.6559, 0.7604], ["Mg", 0.5091, 0.647, 0.9476], ["O", 0.512, 0.4999, 0.9688], ["Mg", 0.9929, 0.2739, 0.7716], ["N", 0.9878, 0.9934, 0.6076], ["O", 0.5196, 0.4961, 0.607], ["N", 0.3283, 0.7036, 0.7165], ["N", 0.7578, 0.7579, 0.8687], ["O", 0.9799, 0.1107, 0.6622], ["Mg", 0.6574, 0.6338, 0.7754], ["O", 0.015, 0.703, 0.8647], ["Mg", 0.1512, 0.4885, 0.9456], ["O", 0.8348, 0.178, 0.9656], ["O", 0.3346, 0.0635, 0.9095], ["Mg", 0.3301, 0.541, 0.7385], ["Mg", 0.8564, 0.9917, 0.7956], ["Mg", 0.869, 0.6871, 0.8927], ["La", 0.8901, 0.5338, 0.6575], ["Mg", 0.1721, 0.6676, 0.6241], ["O", 0.1596, 0.9756, 0.655], ["N", 0.5007, 0.9892, 0.9621], ["O", 0.1693, 0.3314, 0.965], ["O", 0.6898, 0.2611, 0.7236], ["Mg", 0.3552, 0.5115, 0.6225], ["N", 0.3338, 0.1689, 0.9637], ["Mg", 0.3259, 0.8168, 0.947], ["Mg", 0.8301, 0.3514, 0.941], ["O", 0.0892, 0.854, 0.8121], ["N", 0.4585, 0.4411, 0.9099], ["N", 0.5201, 0.9723, 0.7578], ["N", 0.3565, 0.2363, 0.7587], ["O", 0.9947, 0.5152, 0.965], ["Mg", 0.4345, 0.4429, 0.6842], ["Mg", 0.9946, 0.9298, 0.6783], ["Mg", 0.5395, 0.5945, 0.8803], ["O", 0.4359, 0.6807, 0.862], ["O", 0.1695, 0.835, 0.6073], ["O", 0.2266, 0.7294, 0.9101], ["La", 0.332, 0.999, 0.7725], ["La", 0.0375, 0.4951, 0.8812], ["Mg", 0.5557, 0.342, 0.738], ["O", 0.9082, 0.5687, 0.706], ["O", 0.508, 0.1849, 0.6537], ["La", 0.1452, 0.7569, 0.7126], ["O", 0.044, 0.1779, 0.8017], ["O", 0.6533, 0.947, 0.6588], ["O", 0.8451, 0.5218, 0.9137], ["La", 0.159, 0.1786, 0.7277], ["O", 0.5824, 0.9843, 0.8714], ["O", 0.5896, 0.4271, 0.6966], ["Mg", 0.6325, 0.3921, 0.9057], ["Mg", 0.3598, 0.3496, 0.9476], ["Mg", 0.2621, 0.3194, 0.7886], ["O", 0.8362, 0.8224, 0.7766], ["Mg", 0.3321, 0.0248, 0.6323], ["Mg", 0.8646, 0.9043, 0.7387], ["Mg", 0.5238, 0.8318, 0.7857], ["O", 0.5289, 0.2874, 0.8694], ["Mg", 0.6607, 0.1696, 0.6303], ["Mg", 0.9801, 0.3238, 0.6266], ["N", 0.0029, 0.8512, 0.9177], ["La", 0.8157, 0.1178, 0.6931], ["Mg", 0.8076, 0.1713, 0.8917], ["Mg", 0.9931, 0.1885, 0.9422], ["Mg", 0.6245, 0.2697, 0.6862], ["N", 0.9862, 0.5028, 0.611], ["Mg", 0.8781, 0.7195, 0.8383], ["N", 0.3424, 0.676, 0.6092], ["O", 0.1398, 0.6296, 0.6642], ["O", 0.8053, 0.2838, 0.6614], ["N", 0.0505, 0.9339, 0.7189]]}, "definitions": "The barrier for holes is the channel's valence edge less the insulator's, and that for electrons is the insulator's conduction edge less the channel's. By our own rule, the glass's valence edge passes over one filled level for every 20 anions, which in oxides usually puts it 0.2 to 0.7 eV under the highest, and with nitrogen can put it further. Its conduction edge passes over up to as many empty levels that are spread over fewer than ten atoms.", "run_times": ["r²SCAN and HSE06 on the channel's crystal (8 atoms): 8 s on 16 vCPUs (Intel Xeon).", "melt, quench and vibrations of the glass with PET-MAD, 6 runs (132 atoms): 1,288 to 1,425 s each on 4 vCPUs (Intel Xeon).", "r²SCAN relaxation of the glass in the DFT code, 6 runs (132 atoms): 103 to 543 s each on 16 vCPUs (AMD EPYC).", "levels of the glass in the DFT code, once with HSE06 and twice with dielectric-dependent PBE0, 6 runs (132 atoms): 415 to 891 s each on 16 vCPUs (AMD EPYC, Intel Xeon).", "melt and quench of the insulator on the channel with PET-MAD, 10 runs (303 atoms): 1,131 to 2,499 s each on 16 vCPUs (AMD EPYC).", "r²SCAN relaxation of the stack in the DFT code, 10 runs (399 atoms): 291 to 1,221 s each on 16 vCPUs (Intel Xeon)."]}